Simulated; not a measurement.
{"formula": "Sr2CdWO6", "space_group": "I4/m", "property": "lattice thermal conductivity", "of": {"temperature_K": 300}, "method": {"name": "harmonic phonons by finite displacements in r²SCAN", "program": "Our DFT code for the forces and phonopy 4.13 for the interpolation, with our own scripts for the force constants and sums", "known_error": "In our tests of r²SCAN, 11 of 136 crystals with a measured structure had an imaginary mode, and in 7 crystals whose lowest mode was at 20i to 73i cm⁻¹, VASP's lay within 9 cm⁻¹ of it."}, "notes": ["The values leave out spin–orbit coupling.", "The remaining notes are on the crystal's structure and ground state.", "A real form can lie above another if it is made at high pressure or temperature. DFT can also misrank two forms, as r²SCAN puts rutile above anatase, and hcp Co above bcc.", "In a wide-gap oxide of Ti, V, Nb, Ta, Mo or W, the gap in r²SCAN is typically 0 to 15% below the measured edge of absorption, by our tests."], "caution": "Some of these results are doubtful; see the notes after them.", "structure": {"cell": {"a": 5.724, "c": 8.325}, "sites": [["Sr", "4d", 0, 0.5, 0.25], ["Cd", "2a", 0, 0, 0], ["W", "2b", 0, 0, 0.5], ["O", "4e", 0, 0, 0.2691], ["O", "8h", 0.2082, 0.3356, 0]], "relaxed_in": "r²SCAN", "starting_structure": "a calculated one from the Materials Project"}, "values": {"conductivity_W_per_m_K": null}, "ground_state": {"method": "r²SCAN", "program": "our DFT code", "energy_above_hull_meV_per_atom": 17, "magnetic_order": "none"}, "notes_on_the_results": {"notes": ["No conductivity was calculated, since the Boltzmann equation needs every phonon to be real.", "There are imaginary modes at 2 of the 4 wavevectors that were calculated. The lowest calculated mode is 85i cm⁻¹ at Γ. It has 83% of its kinetic energy on O and 17% on Sr. O moves furthest. So the crystal would distort at 0 K, unless zero-point motion prevents it. Heat can make such a structure stable, which harmonic phonons can't show.", "The remaining notes are on the crystal's structure and ground state.", "The crystal lies 17 meV per atom above another structure of this formula, one from the Materials Project in space group P2_1/c."]}, "run_times": {"this_property": ["Our DFT code, r²SCAN single point, 47 runs: from 7 s (10 atoms, 4×4×4 k-mesh) to 27 s (20 atoms, 32 k-points) on 4 vCPUs (AMD EPYC), summing to 15 min.", "Our DFT code, r²SCAN DFPT permittivity and Born charges with their ground state (10 atoms, 4×4×4 k-mesh, further k-points of its own for the field's response): 23 s on 4 vCPUs (AMD EPYC).", "phonopy, phonon spectrum and thermal properties from given force constants (10 atoms): 6 s on 4 vCPUs (AMD EPYC).", "phonopy, phonon density of states from given force constants (10 atoms): 3 s on 4 vCPUs (AMD EPYC).", "Together these used 63 vCPU-minutes."]}}